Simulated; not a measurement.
{"material": "amorphous Sb₂₄Te₄₆Se₃₀", "family": "infrared chalcogenide glasses", "design": {"base": "Te", "second": "Se", "second_percent": 30, "third": "Sb", "third_percent": 24, "fourth": null, "fourth_percent": 0}, "nominal_atomic_percent": {"Sb": 24.0, "Se": 30.0, "Te": 46.0}, "method": "One cell of this glass. A learned potential (a NEP) made a melt of about 100 atoms at 1400 K. The DFT code then cooled it on r²SCAN+rVV10's own forces, from 1200 to 300 K at 14 K/ps under 0.3 GPa, at Γ, with large-core PAW datasets, a cutoff of 300 eV, a smearing of 0.15 eV, steps of 10 fs and a loose convergence of the electrons. It then relaxed the atoms and the volume at 0 K, with its usual datasets. One cell's values scatter about the glass's. The load was chosen to bring six trial glasses near their measured densities when a learned potential cooled them. So fast a quench leaves more disorder than a real glass has, and the composition may really crystallise or unmix. The DFT code calculated the cells in r²SCAN+rVV10 at Γ, without spin. A cell counts as relaxed if no force is over 0.15 eV/Å. A learned potential proposes how the ions follow a strain or a field, and directions in which it slides are pinned. That can leave one cell's modulus a fifth too high. The moduli are Voigt's averages, an upper bound. Neighbours are counted within 0.4 Å of the sum of their covalent radii but not across four-membered rings, and their means are over the atoms. The mean bond length averages each kind of bond's median. The formation energy is from the elements' crystals, in the same build and at the same cutoff but on their own k-meshes, with no correction. The electrons' responses are plain r²SCAN's. ε∞ and the Born charges are by perturbation theory, on a shifted 2×2×2 mesh. The spectrum is the DFT code's, of independent electrons on a 2×2×2 mesh, with the empty bands raised by HSE06's shift. Tauc's line is fitted where α is 100,000 to 400,000 per cm. The index is at 1550 nm, from that spectrum alone. The index leaves out the defects' absorption, below the Tauc gap or under 0.25 eV in r²SCAN. From that cut up to the foot of the range of Tauc's fit, or to 0.2 eV above the cut if that is higher, ε₂ is capped by a curve of Tauc's form, (1 − cut/E)², which is scaled to meet the spectrum there, so that ε₂ falls to zero with no step. That shape is a choice. The cut, and the share of ε₂ that the cap keeps, are the whole glass's. A nearly gapless cell's index can be a fifth from the others'. In plain r²SCAN this cell's gap is 0.74 eV at Γ, but 0.62 eV on the spectrum's mesh, so a gap at Γ overstates its band gap.", "check_against_measurements": "None of these values has been checked against measurements.", "atoms_in_the_cell": {"Sb": 24, "Se": 30, "Te": 46}, "density_g_per_cm3": 5.534, "youngs_modulus_gpa": null, "mean_coordination": 2.5, "mean_bond_length_angstrom": 2.747, "formation_energy_ev_per_atom": -0.035, "static_dielectric_constant": 37.773, "refractive_index": 4.117, "tauc_gap_ev": 0.847, "bulk_modulus_gpa": null, "shear_modulus_gpa": null, "electronic_dielectric_constant": 15.67, "hse06_gap_between_levels_at_gamma_ev": 1.09, "failures": [], "structure_relaxed_by_dft": {"cubic_cell_side_angstrom": 14.961, "positions_angstrom": {"Sb": [[12.981, 12.351, 1.156], [10.437, 6.809, 14.111], [10.246, 13.189, 13.08], [7.813, 3.666, 14.424], [5.354, 10.7, 7.699], [0.866, 2.034, 14.632], [2.303, 5.262, 11.646], [13.436, 5.722, 10.598], [1.352, 12.101, 8.056], [4.338, 0.663, 2.808], [2.521, 8.864, 2.475], [7.999, 12.296, 5.179], [13.495, 11.921, 11.988], [3.705, 4.129, 1.092], [10.93, 8.479, 9.985], [13.377, 8.357, 2.092], [13.387, 3.398, 1.674], [10.544, 1.037, 2.815], [8.698, 0.521, 8.845], [12.257, 3.565, 5.683], [0.685, 8.17, 13.851], [14.706, 0.732, 4.365], [0.888, 3.917, 7.706], [6.608, 5.269, 9.115]], "Se": [[4.999, 7.258, 9.762], [12.576, 6.338, 0.538], [2.24, 2.216, 2.304], [3.218, 7.974, 12.96], [1.045, 7.039, 1.318], [14.596, 3.373, 4.407], [9.886, 9.296, 0.38], [11.069, 3.631, 2.85], [0.185, 5.521, 13.133], [9.756, 13.726, 7.383], [13.376, 3.396, 8.172], [14.124, 2.174, 12.519], [12.21, 6.82, 8.405], [10.767, 4.235, 12.927], [13.593, 0.809, 1.713], [8.314, 6.157, 11.134], [0.847, 6.347, 9.632], [6.048, 3.02, 1.384], [2.33, 10.467, 0.092], [11.834, 10.877, 9.244], [12.692, 7.968, 11.85], [9.147, 1.642, 0.319], [0.558, 10.361, 3.442], [6.151, 13.039, 6.938], [13.154, 10.032, 14.927], [10.98, 11.256, 3.78], [3.132, 3.094, 13.692], [13.713, 13.639, 13.94], [3.899, 11.57, 9.642], [8.682, 5.716, 0.849]], "Te": [[1.566, 2.679, 10.296], [1.926, 14.281, 14.267], [8.209, 1.37, 4.386], [7.778, 14.662, 13.048], [8.781, 6.706, 6.777], [5.782, 6.267, 3.807], [9.323, 10.59, 12.344], [14.723, 13.942, 10.41], [11.989, 2.295, 14.056], [6.915, 8.395, 11.199], [3.472, 7.594, 6.862], [8.511, 5.987, 4.161], [12.037, 0.527, 5.356], [9.238, 2.917, 7.381], [12.802, 14.306, 8.475], [8.932, 9.471, 6.876], [6.608, 13.311, 10.97], [10.161, 3.651, 10.02], [3.586, 14.918, 6.537], [5.067, 3.868, 4.882], [5.199, 11.53, 2.128], [5.1, 11.141, 12.033], [1.238, 12.216, 1.607], [6.656, 10.069, 3.977], [1.003, 0.987, 7.122], [1.858, 6.818, 4.723], [7.135, 14.045, 3.098], [11.535, 10.553, 6.347], [11.029, 0.983, 10.481], [4.127, 1.551, 10.038], [10.197, 12.914, 0.903], [1.096, 10.652, 11.768], [2.915, 13.584, 4.162], [0.268, 9.827, 9.287], [4.461, 7.311, 0.169], [9.436, 11.993, 9.812], [12.636, 6.448, 4.634], [4.528, 14.595, 0.157], [6.707, 11.122, 14.715], [5.834, 3.38, 11.131], [2.982, 10.5, 6.117], [14.502, 7.218, 6.472], [7.187, 8.383, 0.15], [4.135, 4.734, 7.358], [10.472, 8.916, 2.854], [14.087, 12.552, 6.346]]}}, "notes_on_the_results": {"why_null": "Values of youngs_modulus_gpa, bulk_modulus_gpa and shear_modulus_gpa that aren't known to be sound are left out."}, "run_times": ["melt and quench on a learned NEP in LAMMPS, and an anneal on PET-MAD-S 1.6, of which only 4 hot melts are used here, 6 runs (100 atoms): 999 to 1,128 s each on 4 vCPUs (AMD EPYC).", "r²SCAN+rVV10 dynamics in the DFT code, for one of a quench's four stages, 16 runs (100 atoms): 173 to 296 s each on one H100.", "r²SCAN+rVV10 relaxation, 4 runs (100 atoms): 97 to 523 s each on 8 vCPUs (AMD EPYC).", "r²SCAN optical spectrum and HSE06 levels in the DFT code, 4 runs (100 atoms): 253 to 386 s each on 16 vCPUs (Intel Xeon).", "r²SCAN+rVV10 elastic constants in the DFT code, with the ions' moves proposed by the learned potential PET-MAD-S 1.6, 4 runs (100 atoms): 211 to 320 s each on 16 vCPUs (AMD EPYC, Intel Xeon).", "r²SCAN response to a field in the DFT code, 3 runs (100 atoms): 24 to 35 s each on one H100.", "r²SCAN+rVV10 force constants in the DFT code, along moves proposed by the learned potential PET-MAD-S 1.6, 3 runs (100 atoms): 135 to 236 s each on 16 vCPUs (AMD EPYC, Intel Xeon)."]}